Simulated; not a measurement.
{"formula": "KPbPaS4", "space_group": "Imma", "property": "band gap", "method": {"name": "HSE06, without phonons or spin–orbit coupling, but for the values that name the coupling", "program": "dft", "known_error": "In our three tests on gaps that end in an empty f level, HSE06 without spin–orbit coupling lay 0 to 1.1 eV above the measured optical gap."}, "notes": ["The change that spin–orbit coupling makes to the gap is from HSE06 made self-consistent with it.", "Coordinates of k are in the reciprocal axes of the conventional cell.", "The remaining notes are on the crystal's structure and ground state.", "Few compounds of Pa have been made, so a missing competing phase is likelier than usual."], "structure": {"cell": {"a": 8.271, "b": 8.551, "c": 12.255}, "sites": [["K", "4e", 0, 0.25, 0.6254], ["Pb", "4a", 0, 0, 0], ["Pa", "4c", 0.25, 0.25, 0.25], ["S", "8h", 0, 0.0468, 0.2414], ["S", "8i", 0.2376, 0.25, 0.0403]], "relaxed_in": "r²SCAN+rVV10", "starting_structure": "a calculated one from the Alexandria database"}, "values": {"band_gap_eV": 2.57, "gap_type": "indirect", "valence_top_at": "zone-boundary point k = (0, 0, 1)", "conduction_bottom_at": "Γ", "least_direct_gap_eV": 2.63, "least_direct_gap_at": "zone-boundary point k = (0, 0.5, 0.5)", "band_gap_with_spin_orbit_eV": 2.36, "gap_type_with_spin_orbit": "indirect, but nearly direct", "least_direct_gap_with_spin_orbit_eV": 2.39}, "ground_state": {"method": "r²SCAN+rVV10", "program": "dft", "energy_above_hull_meV_per_atom": 51, "band_gap_eV": 1.77, "band_gap_with_spin_orbit_eV": 1.53, "magnetic_order": "none"}, "run_times": {"this_property": ["HSE06 single point with band energies (14 atoms, 3×3×3 k-mesh, bands at 5 k-points): 2.1 min on 16 vCPUs (Intel Xeon).", "HSE06 single point (14 atoms, 2×2×2 k-mesh): 17 s on 16 vCPUs (AMD EPYC).", "HSE06+SOC single point (14 atoms, 2×2×2 k-mesh): 2.0 min on 16 vCPUs (AMD EPYC).", "Together these used 71 vCPU-minutes."]}}